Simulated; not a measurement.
{"material": "R-3m As(0001) on Pnnm CrB₄(001)", "family": "joints between two conductors", "design": {"substrate": "CrB4", "film": "As", "fit": 1}, "method": "One abrupt interface between two stoichiometric slabs in vacuum, at 0 K, with the film strained to the substrate. Indices are on the axes of each space group's standard setting. Each crystal was relaxed beforehand in r²SCAN+rVV10 in VASP. The learned potential PET-MAD ranked its faces and endings, and with D3 chose the arrangement, and but for magnetic metals and some other magnets set the film's thinning and inner displacements and each slab's far face, which DFT holds as they are. r²SCAN+rVV10 in our DFT code (PAW, 480 eV, dipole correction) relaxed up to 6 Å on each side of the interface, and the same atoms of each slab alone, for up to three pairs of endings. The values are those of the pair with the highest work of separation less the cost of its two cuts, which is the potential's less what the bare slabs gain in DFT.", "check_against_measurements": {"summary": "The works were compared with published values for 30 pairs. The 6 pairs of solid elements, whose values rest on estimated surface energies, were 0.27 J/m² off (root mean square), but the 24 of a metal on a carbide, nitride or boride, mostly measured as liquid drops and then raised by 28% (the median by which the solid metals' calculated surface energies exceed their liquids' measured surface tensions), were 1.3 J/m² too high on average, and their differences hardly beat predicting none (1.15 against 1.26 J/m²). The work functions of 41 faces, nearly all of elements, were 0.31 eV off, and 0.11 eV too low on average. Works between other compounds, and the distance, are unchecked. About a fifth of the library was added after this comparison: most of its magnets, ordered alloys and semimetals, every crystal of over 24 atoms, and those with Pr, Nd or a noble gas.", "properties": {"work of separation": {"bar": "missed, with an error in a change of 1.18 J/m², against a bar of 0.45 and 1.44 for predicting no change", "least_change_taken_as_resolved": "1.45 J/m²"}, "contact potential": {"bar": "missed, with an error in a change of 0.41 eV, against a bar of 0.30 and 0.82 for predicting no change", "least_change_taken_as_resolved": "0.45 eV"}}}, "warnings": ["Nothing tests how far the two crystals would react in time, or whether this interface could be grown. Other faces, endings or oxygen contents can give very different values."], "caution": "Some of these results are doubtful; see the notes after them.", "substrate": {"formula": "CrB4", "space_group": "Pnnm", "lattice_lengths_A": [4.706, 5.452, 2.845], "face": "(001)", "cells_in_the_ending": 1, "outer_planes_before_relaxing": "CrB₄, CrB₄ at 1.4 Å, CrB₄ at 2.8 Å", "on_the_relaxed_bare_face": "each element's outermost atom lies at a depth of 0.0 Å for B and 0.1 Å for Cr", "bare_work_function_eV": 4.82}, "film": {"formula": "As", "space_group": "R-3m", "lattice_lengths_A": [3.765, 3.765, 10.711], "face": "(0001)", "cells_in_the_ending": 1, "outer_planes_before_relaxing": "As, As at 1.3 Å", "note": "The lattice lengths are the unstrained crystal's, and the bare levels the strained film's.", "bare_work_function_eV": 4.26}, "fit": "9 cells of As(0001) on 4 of CrB₄(001), with [11-20] along [210], in 102.6 Å² and 212 atoms; the film is strained by −3.5% and −3.8% in the plane and +7.8% along its normal", "values": {"work_of_separation_J_per_m2": 1.43, "shortest_distance_across_A": 2.13, "contact_potential_eV": -0.55}, "standard_errors": {}, "definitions": {"work_of_separation_J_per_m2": "The energy to part the interface into two relaxed slabs, with the film still strained.", "shortest_distance_across_A": "The shortest distance between an atom of the substrate and one of the film.", "contact_potential_eV": "The film's work function less the substrate's, on the bare faces that join."}, "search": ["the learned potential PET-MAD, with D3's dispersion, relaxed 32 placings, and has a work of separation of 1.35 J/m² for this one", "CrB₄ ends, before relaxing and in one cell of its face, in CrB₄, CrB₄ at 1.4 Å, CrB₄ at 2.8 Å", "As ends, before relaxing and in one cell of its face, in As, As at 1.3 Å"], "other_endings": [], "bonding": "shortest distance across 2.13 Å (As–B, the film's atom first); contacts within 1.17 times their covalent radii and 0.7 Å of both atoms' shortest: As–B 7.8 per nm² at 2.13–2.24 Å, As–Cr 3.9 per nm² at 2.37–2.63 Å", "structure": {"cell_A": [[9.412, 5.452, 0.0], [-9.412, 5.452, 0.0], [0.0, 0.0, 38.4]], "symbols": "Cr B B B B Cr B B B B Cr B B B B Cr B B B B Cr B B B B Cr B B B B Cr B B B B Cr B B B B Cr B B B B Cr B B B B Cr B B B B Cr B B B B Cr B B B B Cr B B B B Cr B B B B Cr B B B B Cr B B B B Cr B B B B Cr B B B B Cr B B B B Cr B B B B Cr B B B B Cr B B B B Cr B B B B Cr B B B B Cr B B B B Cr B B B B Cr B B B B As As As As As As As As As As As As As As As As As As As As As As As As As As As As As As As As As As As As As As As As As As As As As As As As As As As As As As As As As As As As As As As As As As As As As As As As", "substrate_atoms": 140, "positions_from_the_learned_potential_A": [[-4.7, 5.45, 7.11], [-0.65, 8.82, 7.16], [-4.05, 7.54, 7.16], [-0.99, 7.2, 7.09], [5.71, 3.7, 7.08], [-2.35, 8.18, 8.42], [6.33, 4.74, 8.33], [-1.62, 6.16, 8.33], [-3.42, 6.43, 8.36], [-1.28, 9.92, 8.36], [-4.7, 5.45, 9.82], [-0.76, 8.88, 9.81], [-3.95, 7.47, 9.81], [-1.08, 7.19, 9.81], [5.78, 3.72, 9.81], [-2.35, 8.18, 11.21], [6.29, 4.73, 11.21], [-1.59, 6.17, 11.21], [-3.41, 6.43, 11.21], [-1.29, 9.92, 11.21], [-4.7, 5.45, 12.61], [-0.77, 8.9, 12.63], [-3.94, 7.47, 12.63], [-1.08, 7.19, 12.65], [5.79, 3.73, 12.67], [-2.36, 8.19, 14.04], [6.27, 4.74, 14.18], [-1.58, 6.19, 14.15], [-3.41, 6.43, 14.08], [-1.29, 9.94, 14.08], [-4.67, 5.45, 15.38], [-0.59, 8.86, 15.25], [-4.08, 7.49, 15.28], [-0.96, 7.25, 15.49], [5.73, 3.66, 15.55], [-9.41, 5.45, 7.11], [4.06, 3.37, 7.16], [0.65, 2.09, 7.16], [-5.7, 7.2, 7.09], [1.0, 3.7, 7.08], [2.35, 2.73, 8.42], [1.62, 4.74, 8.33], [-6.33, 6.16, 8.33], [1.28, 0.98, 8.36], [3.42, 4.47, 8.36], [0.0, 0.0, 9.82], [3.95, 3.43, 9.81], [0.76, 2.02, 9.81], [-5.78, 7.19, 9.81], [1.08, 3.72, 9.81], [2.35, 2.73, 11.21], [1.59, 4.73, 11.21], [-6.29, 6.17, 11.21], [1.29, 0.98, 11.21], [3.41, 4.47, 11.21], [9.41, 5.45, 12.6], [3.96, 3.45, 12.62], [0.76, 2.0, 12.61], [-5.77, 7.18, 12.62], [1.04, 3.7, 12.58], [2.35, 2.73, 13.97], [1.59, 4.71, 13.99], [-6.31, 6.17, 14.11], [1.29, 0.98, 14.04], [3.43, 4.47, 14.04], [-0.01, 0.03, 15.36], [4.01, 3.37, 15.29], [0.7, 2.07, 15.26], [-5.82, 7.21, 15.52], [1.05, 3.68, 15.25], [0.0, 5.45, 7.11], [-5.36, 3.37, 7.16], [0.65, 7.54, 7.16], [3.71, 7.2, 7.09], [1.0, 9.16, 7.08], [2.35, 8.18, 8.42], [-7.79, 4.74, 8.33], [3.08, 6.16, 8.33], [1.28, 6.43, 8.36], [-5.99, 4.47, 8.36], [0.0, 5.45, 9.82], [-5.46, 3.43, 9.81], [0.76, 7.47, 9.81], [3.63, 7.19, 9.81], [1.08, 9.17, 9.81], [2.35, 8.18, 11.21], [-7.83, 4.73, 11.21], [3.12, 6.17, 11.21], [1.29, 6.43, 11.21], [-6.0, 4.47, 11.21], [-0.01, 5.45, 12.62], [-5.47, 3.46, 12.62], [0.76, 7.47, 12.6], [3.68, 7.2, 12.6], [1.06, 9.18, 12.61], [2.39, 8.18, 13.96], [-7.8, 4.74, 14.07], [3.16, 6.18, 14.02], [1.34, 6.42, 13.99], [-5.98, 4.48, 14.06], [0.12, 5.48, 15.34], [-5.45, 3.42, 15.4], [0.7, 7.54, 15.12], [3.66, 7.23, 15.33], [1.11, 9.17, 15.44], [4.71, 5.45, 7.11], [-0.65, 3.37, 7.16], [5.36, 7.54, 7.16], [-0.99, 1.75, 7.09], [-3.71, 3.7, 7.08], [-2.35, 2.73, 8.42], [-3.08, 4.74, 8.33], [7.79, 6.16, 8.33], [5.99, 6.43, 8.36], [-1.28, 4.47, 8.36], [4.71, 5.45, 9.82], [-0.76, 3.43, 9.81], [5.46, 7.47, 9.81], [-1.08, 1.73, 9.81], [-3.63, 3.72, 9.81], [-2.35, 2.73, 11.21], [-3.12, 4.73, 11.21], [7.83, 6.17, 11.21], [6.0, 6.43, 11.21], [-1.29, 4.47, 11.21], [4.71, 5.45, 12.61], [-0.79, 3.45, 12.64], [5.49, 7.44, 12.65], [-1.09, 1.73, 12.64], [-3.64, 3.71, 12.63], [-2.38, 2.72, 14.06], [-3.11, 4.74, 14.11], [7.77, 6.16, 14.12], [5.93, 6.43, 14.16], [-1.29, 4.48, 14.12], [4.48, 5.44, 15.58], [-0.65, 3.4, 15.41], [5.42, 7.52, 15.54], [-0.99, 1.75, 15.32], [-3.72, 3.72, 15.36], [-4.55, 3.6, 31.32], [-3.5, 5.41, 29.97], [-2.47, 7.22, 26.89], [-4.56, 3.58, 25.55], [-3.52, 5.4, 23.03], [-2.47, 7.22, 21.7], [-4.66, 3.51, 19.05], [-3.88, 5.36, 17.62], [-1.41, 5.41, 31.32], [-0.36, 7.23, 29.97], [0.67, 9.04, 26.89], [-1.42, 5.4, 25.55], [-0.38, 7.22, 23.03], [0.67, 9.04, 21.68], [-1.78, 5.35, 18.91], [-0.61, 7.03, 17.55], [1.73, 7.23, 31.32], [2.77, 9.05, 29.97], [-5.61, 5.4, 26.89], [1.71, 7.22, 25.55], [2.76, 9.04, 23.03], [-5.6, 5.41, 21.69], [1.75, 7.2, 18.37], [2.49, 9.1, 17.02], [-1.41, 1.78, 31.32], [-0.36, 3.59, 29.97], [0.67, 5.4, 26.89], [-1.42, 1.77, 25.55], [-0.38, 3.59, 23.03], [0.66, 5.4, 21.68], [-1.46, 1.76, 18.93], [-0.61, 3.68, 17.56], [1.73, 3.6, 31.32], [2.77, 5.41, 29.97], [3.81, 7.22, 26.89], [1.71, 3.58, 25.55], [2.76, 5.4, 23.03], [3.8, 7.21, 21.69], [1.66, 3.73, 18.52], [2.21, 5.38, 16.7], [4.86, 5.41, 31.32], [5.91, 7.23, 29.97], [-2.47, 3.59, 26.89], [4.85, 5.4, 25.55], [5.9, 7.22, 23.03], [-2.49, 3.58, 21.68], [4.57, 5.41, 18.34], [5.84, 7.29, 17.63], [-7.68, 5.41, 31.32], [2.77, 1.78, 29.97], [3.81, 3.59, 26.89], [-7.7, 5.4, 25.55], [2.76, 1.77, 23.03], [3.79, 3.6, 21.69], [-7.51, 5.33, 18.79], [2.8, 1.78, 17.45], [-4.55, 7.23, 31.32], [5.91, 3.59, 29.97], [6.94, 5.4, 26.89], [-4.56, 7.22, 25.55], [5.9, 3.59, 23.03], [6.93, 5.4, 21.68], [-4.63, 7.37, 18.91], [6.02, 3.68, 17.62], [-1.41, 9.05, 31.32], [9.05, 5.41, 29.97], [0.67, 1.77, 26.89], [-1.42, 9.04, 25.55], [9.03, 5.4, 23.03], [0.67, 1.77, 21.68], [-1.34, 9.05, 18.96], [9.08, 5.45, 17.68]], "relaxed_positions_A": [[-4.7, 5.45, 7.11], [-0.65, 8.82, 7.16], [-4.05, 7.54, 7.16], [-0.99, 7.2, 7.09], [5.71, 3.7, 7.08], [-2.35, 8.18, 8.42], [6.33, 4.74, 8.33], [-1.62, 6.16, 8.33], [-3.42, 6.43, 8.36], [-1.28, 9.92, 8.36], [-4.7, 5.45, 9.82], [-0.76, 8.88, 9.81], [-3.95, 7.47, 9.81], [-1.08, 7.19, 9.81], [5.78, 3.72, 9.81], [-2.35, 8.18, 11.21], [6.29, 4.73, 11.21], [-1.59, 6.17, 11.21], [-3.41, 6.43, 11.21], [-1.29, 9.92, 11.21], [-4.7, 5.45, 12.62], [-0.78, 8.9, 12.64], [-3.93, 7.46, 12.64], [-1.08, 7.19, 12.65], [5.78, 3.72, 12.68], [-2.36, 8.18, 14.09], [6.26, 4.73, 14.2], [-1.59, 6.17, 14.14], [-3.41, 6.42, 14.09], [-1.31, 9.94, 14.1], [-4.69, 5.45, 15.38], [-0.62, 8.86, 15.28], [-4.07, 7.48, 15.32], [-0.96, 7.22, 15.48], [5.69, 3.66, 15.58], [-9.41, 5.45, 7.11], [4.06, 3.37, 7.16], [0.65, 2.09, 7.16], [-5.7, 7.2, 7.09], [1.0, 3.7, 7.08], [2.35, 2.73, 8.42], [1.62, 4.74, 8.33], [-6.33, 6.16, 8.33], [1.28, 0.98, 8.36], [3.42, 4.47, 8.36], [0.0, 0.0, 9.82], [3.95, 3.43, 9.81], [0.76, 2.02, 9.81], [-5.78, 7.19, 9.81], [1.08, 3.72, 9.81], [2.35, 2.73, 11.21], [1.59, 4.73, 11.21], [-6.29, 6.17, 11.21], [1.29, 0.98, 11.21], [3.41, 4.47, 11.21], [9.4, 5.45, 12.63], [3.96, 3.43, 12.62], [0.77, 1.99, 12.63], [-5.76, 7.18, 12.63], [1.03, 3.69, 12.6], [2.36, 2.73, 13.99], [1.6, 4.74, 13.95], [-6.31, 6.15, 14.1], [1.29, 0.99, 14.07], [3.41, 4.48, 14.02], [-0.01, -0.0, 15.36], [3.98, 3.37, 15.28], [0.81, 2.03, 15.45], [-5.8, 7.19, 15.49], [1.02, 3.69, 15.22], [0.0, 5.45, 7.11], [-5.36, 3.37, 7.16], [0.65, 7.54, 7.16], [3.71, 7.2, 7.09], [1.0, 9.16, 7.08], [2.35, 8.18, 8.42], [-7.79, 4.74, 8.33], [3.08, 6.16, 8.33], [1.28, 6.43, 8.36], [-5.99, 4.47, 8.36], [0.0, 5.45, 9.82], [-5.46, 3.43, 9.81], [0.76, 7.47, 9.81], [3.63, 7.19, 9.81], [1.08, 9.17, 9.81], [2.35, 8.18, 11.21], [-7.83, 4.73, 11.21], [3.12, 6.17, 11.21], [1.29, 6.43, 11.21], [-6.0, 4.47, 11.21], [-0.01, 5.45, 12.61], [-5.47, 3.46, 12.63], [0.75, 7.48, 12.6], [3.68, 7.21, 12.61], [1.06, 9.18, 12.62], [2.36, 8.18, 14.0], [-7.81, 4.75, 14.09], [3.13, 6.17, 14.0], [1.33, 6.42, 13.97], [-5.99, 4.47, 14.07], [0.13, 5.46, 15.31], [-5.48, 3.42, 15.44], [0.72, 7.53, 15.17], [3.67, 7.23, 15.33], [1.1, 9.16, 15.47], [4.71, 5.45, 7.11], [-0.65, 3.37, 7.16], [5.36, 7.54, 7.16], [-0.99, 1.75, 7.09], [-3.71, 3.7, 7.08], [-2.35, 2.73, 8.42], [-3.08, 4.74, 8.33], [7.79, 6.16, 8.33], [5.99, 6.43, 8.36], [-1.28, 4.47, 8.36], [4.71, 5.45, 9.82], [-0.76, 3.43, 9.81], [5.46, 7.47, 9.81], [-1.08, 1.73, 9.81], [-3.63, 3.72, 9.81], [-2.35, 2.73, 11.21], [-3.12, 4.73, 11.21], [7.83, 6.17, 11.21], [6.0, 6.43, 11.21], [-1.29, 4.47, 11.21], [4.72, 5.45, 12.64], [-0.79, 3.45, 12.65], [5.5, 7.44, 12.67], [-1.08, 1.74, 12.65], [-3.63, 3.71, 12.65], [-2.35, 2.72, 14.1], [-3.1, 4.75, 14.11], [7.78, 6.16, 14.14], [5.97, 6.43, 14.17], [-1.29, 4.47, 14.12], [4.49, 5.43, 15.5], [-0.7, 3.43, 15.48], [5.41, 7.5, 15.55], [-0.94, 1.76, 15.33], [-3.74, 3.72, 15.37], [-4.6, 3.67, 31.19], [-3.55, 5.49, 29.84], [-2.52, 7.3, 26.76], [-4.61, 3.66, 25.43], [-3.57, 5.48, 22.9], [-2.54, 7.3, 21.56], [-4.84, 3.59, 19.05], [-4.06, 5.48, 17.66], [-1.46, 5.49, 31.19], [-0.42, 7.31, 29.84], [0.62, 9.12, 26.76], [-1.48, 5.48, 25.43], [-0.43, 7.3, 22.9], [0.62, 9.11, 21.56], [-1.93, 5.45, 18.94], [-0.7, 7.12, 17.6], [1.68, 7.31, 31.19], [2.72, 9.12, 29.84], [-5.66, 5.48, 26.76], [1.66, 7.3, 25.43], [2.71, 9.12, 22.9], [-5.65, 5.49, 21.56], [1.67, 7.19, 18.47], [2.47, 9.16, 17.12], [-1.46, 1.86, 31.19], [-0.42, 3.67, 29.84], [0.62, 5.48, 26.76], [-1.48, 1.85, 25.43], [-0.43, 3.66, 22.9], [0.61, 5.48, 21.56], [-1.53, 1.8, 18.96], [-0.69, 3.77, 17.64], [1.68, 3.67, 31.19], [2.72, 5.49, 29.84], [3.76, 7.3, 26.76], [1.66, 3.66, 25.43], [2.71, 5.48, 22.9], [3.75, 7.29, 21.57], [1.68, 3.75, 18.52], [2.18, 5.44, 16.75], [4.81, 5.49, 31.19], [5.86, 7.31, 29.84], [-2.52, 3.66, 26.76], [4.8, 5.48, 25.43], [5.85, 7.3, 22.9], [-2.54, 3.66, 21.56], [4.54, 5.48, 18.63], [5.75, 7.33, 17.71], [-7.74, 5.49, 31.19], [2.72, 1.86, 29.84], [3.76, 3.66, 26.76], [-7.75, 5.48, 25.43], [2.71, 1.85, 22.9], [3.75, 3.67, 21.57], [-7.69, 5.47, 18.8], [2.24, 1.77, 17.11], [-4.6, 7.31, 31.19], [5.86, 3.67, 29.84], [6.89, 5.48, 26.76], [-4.61, 7.3, 25.43], [5.85, 3.66, 22.9], [6.88, 5.48, 21.55], [-4.84, 7.37, 19.02], [5.81, 3.65, 17.73], [-1.46, 9.13, 31.19], [9.0, 5.49, 29.84], [0.62, 1.85, 26.76], [-1.48, 9.12, 25.43], [8.98, 5.48, 22.9], [0.61, 1.85, 21.56], [-1.51, 9.09, 19.02], [8.9, 5.43, 17.69]], "largest_force_eV_per_A": 0.088}, "notes_on_the_results": {"warnings": ["As has few states at its Fermi level, which its faces, strain or doping can therefore move, and it's calculated without spin–orbit coupling."]}, "run_times": ["structure search with the learned potential PET-MAD and D3 (212 atoms): 482 s on 16 vCPUs (AMD EPYC).", "r²SCAN+rVV10 relaxation of a slab in our DFT code, 3 runs (72 to 212 atoms): 98 to 1,636 s each on 16 vCPUs (AMD EPYC, Intel Xeon).", "r²SCAN+rVV10 single point of a slab in our DFT code (212 atoms): 1,050 s on 60 vCPUs (Intel Xeon).", "r²SCAN+rVV10 single point of a slab in our DFT code, 2 runs (72 to 140 atoms): 227 to 393 s each on 16 vCPUs (Intel Xeon)."]}